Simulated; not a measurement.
{"formula": "C14H10ClN3O3S", "space_group": "P-1", "property": "electric field gradients and quadrupole couplings", "method": {"name": "r²SCAN+rVV10", "program": "dft", "known_error": "In our tests on 74 crystals, 83 quadrupole couplings of various elements lay typically 10% from the measured ones, and within 25% four times in five, though small ones can be far off."}, "notes": ["The gradients are for atoms at rest. Vzz is the tensor's principal value of largest size. A coupling is the size of eQVzz/h, for the isotope's tabulated quadrupole moment Q (Stone, IAEA, INDC(NDS)-0833, 2021). A site's number counts its element's sites in the structure's order.", "Our tests had no ²H, and no ¹⁴N in a molecule. Where water or a CH₃, NH₃ or NH₄ group turns, a measured coupling is an average, and can be far smaller.", "The remaining notes are on the crystal's structure and ground state.", "In a crystal of molecules, the gap in r²SCAN+rVV10 was typically 35 to 45% narrower than by G₀W₀ in our tests."], "caution": "Some of these results are doubtful; see the notes after them.", "values": {"sites": {"C1": {"Vzz_1e21_V_per_m2": 2.85, "asymmetry": 0.13}, "C2": {"Vzz_1e21_V_per_m2": 3.38, "asymmetry": 0.29}, "C3": {"Vzz_1e21_V_per_m2": -2.98, "asymmetry": 0.74}, "C4": {"Vzz_1e21_V_per_m2": 1.42, "asymmetry": 0.83}, "C5": {"Vzz_1e21_V_per_m2": 3.47, "asymmetry": 0.27}, "C6": {"Vzz_1e21_V_per_m2": -3.4, "asymmetry": 0.6}, "C7": {"Vzz_1e21_V_per_m2": 3.04, "asymmetry": 0.27}, "C8": {"Vzz_1e21_V_per_m2": 2.73, "asymmetry": 0.18}, "C9": {"Vzz_1e21_V_per_m2": 3.42, "asymmetry": 0.07}, "C10": {"Vzz_1e21_V_per_m2": 3.35, "asymmetry": 0.73}, "C11": {"Vzz_1e21_V_per_m2": 2.81, "asymmetry": 0.32}, "C12": {"Vzz_1e21_V_per_m2": 2.66, "asymmetry": 0.15}, "C13": {"Vzz_1e21_V_per_m2": -3.18, "asymmetry": 0.15}, "C14": {"Vzz_1e21_V_per_m2": 2.41, "asymmetry": 0.91}, "H1": {"Vzz_1e21_V_per_m2": 2.91, "asymmetry": 0.07, "isotope": "2H", "quadrupole_coupling_size_MHz": 0.201, "highest_NQR_line_MHz": 0.154}, "H2": {"Vzz_1e21_V_per_m2": 2.85, "asymmetry": 0.04, "isotope": "2H", "quadrupole_coupling_size_MHz": 0.197, "highest_NQR_line_MHz": 0.15}, "H3": {"Vzz_1e21_V_per_m2": 3.22, "asymmetry": 0.2, "isotope": "2H", "quadrupole_coupling_size_MHz": 0.222, "highest_NQR_line_MHz": 0.178}, "H4": {"Vzz_1e21_V_per_m2": 2.85, "asymmetry": 0.06, "isotope": "2H", "quadrupole_coupling_size_MHz": 0.197, "highest_NQR_line_MHz": 0.151}, "H5": {"Vzz_1e21_V_per_m2": 2.78, "asymmetry": 0.03, "isotope": "2H", "quadrupole_coupling_size_MHz": 0.192, "highest_NQR_line_MHz": 0.146}, "H6": {"Vzz_1e21_V_per_m2": 2.77, "asymmetry": 0.07, "isotope": "2H", "quadrupole_coupling_size_MHz": 0.191, "highest_NQR_line_MHz": 0.147}, "H7": {"Vzz_1e21_V_per_m2": 2.86, "asymmetry": 0.04, "isotope": "2H", "quadrupole_coupling_size_MHz": 0.197, "highest_NQR_line_MHz": 0.15}, "H8": {"Vzz_1e21_V_per_m2": 2.78, "asymmetry": 0.06, "isotope": "2H", "quadrupole_coupling_size_MHz": 0.192, "highest_NQR_line_MHz": 0.147}, "H9": {"Vzz_1e21_V_per_m2": 2.84, "asymmetry": 0.06, "isotope": "2H", "quadrupole_coupling_size_MHz": 0.196, "highest_NQR_line_MHz": 0.15}, "H10": {"Vzz_1e21_V_per_m2": 3.05, "asymmetry": 0.17, "isotope": "2H", "quadrupole_coupling_size_MHz": 0.211, "highest_NQR_line_MHz": 0.167}, "O1": {"Vzz_1e21_V_per_m2": -21.9, "asymmetry": 0.69, "isotope": "17O", "quadrupole_coupling_size_MHz": 13.5, "highest_NQR_line_MHz": 3.77}, "O2": {"Vzz_1e21_V_per_m2": -15.3, "asymmetry": 0.1, "isotope": "17O", "quadrupole_coupling_size_MHz": 9.46, "highest_NQR_line_MHz": 2.83}, "O3": {"Vzz_1e21_V_per_m2": -22.3, "asymmetry": 0.67, "isotope": "17O", "quadrupole_coupling_size_MHz": 13.8, "highest_NQR_line_MHz": 3.86}, "N1": {"Vzz_1e21_V_per_m2": -6.61, "asymmetry": 0.44, "isotope": "14N", "quadrupole_coupling_size_MHz": 3.27, "highest_NQR_line_MHz": 2.81}, "N2": {"Vzz_1e21_V_per_m2": -2.4, "asymmetry": 0.17, "isotope": "14N", "quadrupole_coupling_size_MHz": 1.18, "highest_NQR_line_MHz": 0.939}, "N3": {"Vzz_1e21_V_per_m2": -7.09, "asymmetry": 0.47, "isotope": "14N", "quadrupole_coupling_size_MHz": 3.51, "highest_NQR_line_MHz": 3.04}, "S": {"Vzz_1e21_V_per_m2": 20.4, "asymmetry": 0.81, "isotope": "33S", "quadrupole_coupling_size_MHz": 34.2, "highest_NQR_line_MHz": 18.9}, "Cl": {"Vzz_1e21_V_per_m2": 35.5, "asymmetry": 0.15, "Vzz_axis": "towards a neighbouring C", "isotope": "35Cl", "quadrupole_coupling_size_MHz": 70.1, "highest_NQR_line_MHz": 35.2}}}, "structure": {"cell": {"a": 5.755, "b": 9.844, "c": 12.729, "alpha": 89.41, "beta": 97.38, "gamma": 103.77}, "sites": [["C", "2i", 0.0218, 0.1232, 0.1367], ["C", "2i", 0.0486, 0.2126, 0.7675], ["C", "2i", 0.0596, 0.3026, 0.8525], ["C", "2i", 0.0714, 0.2576, 0.2995], ["C", "2i", 0.101, 0.6127, 0.1449], ["C", "2i", 0.1268, 0.6902, 0.7404], ["C", "2i", 0.1436, 0.1631, 0.2369], ["C", "2i", 0.1305, 0.793, 0.3168], ["C", "2i", 0.1754, 0.8238, 0.9016], ["C", "2i", 0.2059, 0.2956, 0.407], ["C", "2i", 0.2505, 0.7301, 0.8404], ["C", "2i", 0.2803, 0.6193, 0.2298], ["C", "2i", 0.2959, 0.7102, 0.3149], ["C", "2i", 0.3696, 0.1676, 0.5585], ["H", "2i", 0.0808, 0.0502, 0.0893], ["H", "2i", 0.0889, 0.5442, 0.0778], ["H", "2i", 0.1077, 0.0882, 0.4381], ["H", "2i", 0.143, 0.86, 0.3853], ["H", "2i", 0.1793, 0.1498, 0.7674], ["H", "2i", 0.2964, 0.1211, 0.2677], ["H", "2i", 0.2749, 0.8549, 0.9791], ["H", "2i", 0.4053, 0.6897, 0.8702], ["H", "2i", 0.4088, 0.5547, 0.23], ["H", "2i", 0.4899, 0.6223, 0.4369], ["O", "2i", 0.275, 0.3969, 0.0113], ["O", "2i", 0.2914, 0.4149, 0.4412], ["O", "2i", 0.3657, 0.2182, 0.9439], ["N", "2i", 0.2291, 0.1785, 0.464], ["N", "2i", 0.2464, 0.3067, 0.9418], ["N", "2i", 0.4763, 0.7146, 0.402], ["S", "2i", 0.3314, 0.0107, 0.6149], ["Cl", "2i", 0.2338, 0.5828, 0.6611]], "relaxed_in": "r²SCAN+rVV10", "starting_structure": "a measured one from the Crystallography Open Database"}, "ground_state": {"method": "r²SCAN+rVV10", "program": "dft", "energy_above_hull_meV_per_atom": 353, "magnetic_order": "none"}, "notes_on_the_results": {"notes": ["By Löwdin's projections, Cl's p orbital along the axis of Vzz holds 1.27 electrons, and the two across it 1.94 each on average. These counts move charge from anions to cations, so they compare only between sites with like neighbours, and to about 0.03 electron. In our tests such counts followed large changes of a gradient, but not always those of about 10%.", "Where the asymmetry is near 1, Vzz's sign and axis say little.", "The remaining notes are on the crystal's structure and ground state.", "Its volume ends 7% smaller than in the measured structure from which it began. The calculation leaves out thermal and zero-point expansion."]}, "run_times": {"this_property": ["r²SCAN+rVV10 single point with electric field gradients (64 atoms, 72 k-points): 20 s on 16 vCPUs (AMD EPYC).", "r²SCAN+rVV10 single point (64 atoms, 72 k-points): 40 s on 16 vCPUs (AMD EPYC).", "Together these used 16 vCPU-minutes."]}}